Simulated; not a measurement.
{"formula": "Tl5LaS4", "space_group": "C2/m", "property": "band gap", "method": {"name": "HSE06, without phonons or spin–orbit coupling, but for the values that name the coupling", "program": "dft", "known_error": "In our tests on 27 semiconductors to which it gave under 1 eV, HSE06 missed the measured gap by 0.2 eV on average."}, "notes": ["HSE06's band edges were sought on its k-mesh, at points where the ground state's bands lie at or near their edges, and where its own levels pointed to a narrower gap. So a place that symmetry doesn't fix is usually taken from those bands, and is only rough.", "The change that spin–orbit coupling makes to the gap is from HSE06 made self-consistent with it.", "In our tests on 16 gaps under 4 eV, HSE06 with the coupling was 0.2 eV narrower than measured on average, and it can be 1 eV narrower in an ionic crystal.", "Coordinates of k are in the reciprocal axes of the conventional cell."], "structure": {"cell": {"a": 18.233, "b": 4.233, "c": 8.297, "beta": 113.67}, "sites": [["Tl", "2a", 0, 0, 0], ["Tl", "4i", 0.2984, 0, 0.1903], ["Tl", "4i", 0.3466, 0, 0.71], ["La", "2c", 0, 0, 0.5], ["S", "4i", 0.1639, 0, 0.5377], ["S", "4i", 0.4603, 0, 0.2416]], "relaxed_in": "r²SCAN+rVV10", "starting_structure": "a calculated one from the Alexandria database"}, "values": {"band_gap_eV": 0.95, "gap_type": "indirect", "valence_top_at": "zone-boundary point k = (1, 0, −0.5)", "conduction_bottom_at": "near k = (0.67, 0.43, −0.19)", "least_direct_gap_eV": 1.87, "least_direct_gap_at": "near k = (0.21, 0, −0.26)", "band_gap_with_spin_orbit_eV": 0.83, "least_direct_gap_with_spin_orbit_eV": 1.67}, "ground_state": {"method": "r²SCAN+rVV10", "program": "dft", "energy_above_hull_meV_per_atom": 17, "band_gap_eV": 0.77, "band_gap_with_spin_orbit_eV": 0.65, "magnetic_order": "none"}, "run_times": {"this_property": ["HSE06 single point with band energies, 2 runs (10 atoms): 13 s (15 k-points, bands at 4 k-points) and 40 s (80 k-points, bands at 8 k-points) on 16 vCPUs (Intel Xeon).", "HSE06+SOC single point with band energies (10 atoms, 15 k-points, bands at 4 k-points): 73 s on 16 vCPUs (AMD EPYC).", "Together these used 34 vCPU-minutes."]}}